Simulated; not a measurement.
{"formula": "Sr3Ir2C", "space_group": "C2/c", "property": "surface energy and work function", "of": {"face": "(1 3 1)", "termination": "Sr3Ir2C, with Sr3Ir2C at 0.40 Å beneath it as cut"}, "method": {"name": "r²SCAN on a slab", "program": "dft", "known_error": "In our r²SCAN tests, work functions were 0.2 eV too low on average and up to 0.7 (37 faces of 16 crystals), and five elements' mean surface energies within 21% of measurement; compounds' are untested."}, "notes": ["The surface stress is rough: in our test on one face of a metal, it went from 0.8 to 1.9 N/m with the mesh and the thickness.", "The slab is bare and stoichiometric. A learned potential (PET-OMat) chose its cut and starting positions, from which r²SCAN relaxed it, with its middle held. A reconstruction may have been missed, and no other thickness was tried.", "The values leave out spin–orbit coupling."], "caution": "Some of these results are doubtful; see the notes after them.", "values": {"surface_energy_J_per_m2": 0.79, "work_function_eV": 2.91, "tensile_surface_stress_averaged_over_directions_N_per_m": 1.2, "outer_atoms_move_out_from_slab_middle_A": {"Ir": {"least": -0.34, "greatest": -0.19}, "Sr": {"least": -0.08, "greatest": 0.38}, "C": -0.17}}, "structure": {"cell": {"a": 9.406, "b": 8.826, "c": 7.206, "beta": 100.48}, "sites": [["Sr", "4e", 0, 0.1071, 0.25], ["Sr", "8f", 0.1728, 0.4292, 0.9889], ["Ir", "8f", 0.1608, 0.2296, 0.6273], ["C", "4e", 0, 0.7816, 0.25]], "relaxed_in": "r²SCAN", "starting_structure": "a calculated one from the Alexandria database", "slab": {"atoms": 60, "thickness_A": 12.8, "surface_cell": {"a": 9.01, "b": 12.85, "gamma": 83.1}}}, "ground_state": {"method": "r²SCAN", "program": "dft", "energy_above_hull_meV_per_atom": 26, "magnetic_order": "none"}, "notes_on_the_results": {"notes": ["The final run, on a finer mesh than the relaxation's, leaves forces of up to 0.12 eV/Å, so the moves are rough.", "The cut breaks 19.1 Sr–Ir (3.06 to 3.56 Å) and 3.5 Sr–C (2.84 to 2.87 Å) bonds per nm², besides 1.7 Sr–C (3.55 Å) contacts, for the two new faces together.", "Another cut of this face gives 0.76 J/m²."]}, "run_times": {"this_property": ["The learned potential PET-OMat, first guess at the structure, which DFT may not use (12 atoms): 8 s on 4 vCPUs (AMD EPYC).", "The learned potential PET-OMat, screening and relaxations of candidate slabs, 3 runs (at most 112 atoms): from 2.0 min (1 face) to 8.5 min (15 faces) on 16 vCPUs, summing to 13 min.", "r²SCAN relaxation in a fixed cell, 6 runs (cell with vacuum): from 2.1 min (48 atoms, 15 k-points, 7 steps) to 7.4 min (60 atoms, 12 k-points, 9 steps) on 16 vCPUs (Intel Xeon), summing to 23 min.", "r²SCAN single point, 9 runs: from 45 s (12 atoms, 810 k-points) to 5.2 min (60 atoms, 30 k-points, cell with vacuum) on 16 vCPUs, summing to 19 min.", "Together these used 15 vCPU-hours.", "These runs were for 6 cuts of its faces together."]}}